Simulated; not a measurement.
{"series": "The resistance of grain boundaries in Pt (fcc): the misorientation of the (113) twin, on other planes through [1-10]", "what_changes": "the plane's inclination to (113). A member keeps its usual name, which may be another description of the same boundary.", "about": "These values are gathered from the members' own records, and the series may have further members that aren't given here. A pair of members is compared in the methods that have both. The methods disagree on it if two put it in opposite orders, each by more than any stated margin, and it's otherwise too close to tell if one is within that margin. Signs are counted likewise. A percentage is null where the mean size is within the margin. Agreement between methods doesn't show that they're right.", "quantities": [{"quantity": "the specific resistance at 300 K, in fΩ m²", "methods_and_checks": ["The resistance leaves out the perfect crystals' ballistic one. This method missed its lab check. As a share of what measured polycrystals show for each boundary crossed, which is itself uncertain by up to twofold, the median resistance of clean coincidence boundaries was about 90% in Al, 20% in Cu and 20% in Ni. Against less certain measurements it was about 50% in Au and 80% in Mo. Aluminium's coherent twin resisted 9 times as much as in its one measurement, in each of two programs. Earlier studies by this method missed too, as real boundaries in bulk metals resisted more than the calculated ones."], "members": [{"member": "Σ11 (113)[1-10] symmetric tilt boundary, at 0.0°"}, {"member": "Σ11 (441)/(-2-25)[1-10] asymmetric tilt boundary, at 54.7°"}, {"member": "Σ11 (77-1)/(-5-57)[1-10] asymmetric tilt boundary, at 70.5°"}, {"member": "Σ11 (332)[1-10] symmetric tilt boundary, at 90.0°"}]}]}